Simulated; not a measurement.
{"formula": "ZnInGeAs3", "space_group": "Cm", "property": "point defect", "of": {"defect": "In on Zn's site"}, "method": {"name": "r²SCAN+rVV10 supercell at one k-point, searched from several starting structures in PBEsol, corrected for its size, and set against HSE06's band edges", "program": "VASP 6.6.1, with our DFT code for the band edges and the permittivity, and pydefect 0.10.1 for the correction", "known_error": "This sort of defect wasn't checked systematically, but donors' levels deeper than 0.1 eV were 0.4 eV from measured ones on average, and anion vacancies' 0.6 eV; formation energies were 0.5 eV off for Schottky and Frenkel pairs, nearly all in halides, and a like calculation of neutral oxygen vacancies was 0.8 eV off; those tests had no host whose gap r²SCAN closes."}, "notes": ["Charges from +1 to −1 were calculated, in a supercell of 48 atoms whose images lie 10.0 Å apart. There, at one mean-value k-point, away from Γ, VASP relaxed ten defect structures with PBEsol, and then, with r²SCAN+rVV10, the best at each charge that the defect held. A relaxation stops, often at its first step in the second functional, once it is predicted to gain under 4 meV more in the first or 8 meV in the second, and that gain is counted. One that runs out of steps may have up to 50 meV left. The size correction (after Kumagai and Oba) uses a static permittivity of 14.4 to 15.1 by axis, from our DFT code's perturbation theory with r²SCAN. That functional gives this crystal next to no gap, so the permittivity is a rough one, from a coarse k-mesh that avoids the points of high symmetry."], "caution": "Some of these results are doubtful; see the notes after them.", "values": {"host_band_gap_eV": 0.3, "stable_charges": [1, 0], "further_charges_may_be_stable": true, "transition_levels": [{"charges": "+1/0", "above_valence_band_eV": 0.3, "below_conduction_band_eV": 0.0, "kind": "shallow donor"}], "formation_energy_with_fermi_level_at_valence_band_top_eV": {"+1": -0.09, "0": 0.21}, "formation_energy_with_fermi_level_in_mid_gap_eV": 0.07, "growth_for_these_energies": {"favours_the_defect": "most", "chemical_potentials_from_elements_at_0_K_eV": {"In": -0.61, "Zn": -0.64}, "in_equilibrium_with": ["the phases into which the crystal would decompose, in its place", "solid InAs from the Materials Project", "solid ZnGeAs₂ from the Materials Project", "solid GeAs from the Materials Project"]}, "opposite_growth": {"chemical_potentials_from_elements_at_0_K_eV": {"In": -0.52, "Zn": -0.2}, "in_equilibrium_with": ["the phases into which the crystal would decompose, in its place", "solid InAs from the Materials Project", "solid Zn₃As₂ from the Materials Project", "solid ZnAs₂ from the Materials Project"], "adds_to_formation_energy_eV": 0.35}}, "structure": {"cell": {"a": 13.531, "b": 4.082, "c": 5.804, "beta": 115.29}, "sites": [["Zn", "2a", 0, 0, 0], ["In", "2a", 0.3321, 0, 0.3172], ["Ge", "2a", 0.662, 0, 0.6373], ["As", "2a", 0.1545, 0, 0.8793], ["As", "2a", 0.5065, 0, 0.229], ["As", "2a", 0.8328, 0, 0.5982]], "relaxed_in": "r²SCAN+rVV10", "starting_structure": "a calculated one from the Alexandria database"}, "ground_state": {"method": "r²SCAN+rVV10", "program": "our DFT code", "energy_above_hull_meV_per_atom": 26, "magnetic_order": "none"}, "notes_on_the_results": {"notes": ["Aligned by the mean electrostatic potential, HSE06's valence-band top lies 0.17 eV below r²SCAN+rVV10's, and its conduction-band bottom 0.14 eV above r²SCAN+rVV10's, whose gap is 0.00 eV with the supercell's settings. Since its bands meet or nearly do, r²SCAN+rVV10's edges needn't be the same states as HSE06's, so whatever rests on them is rough. Unless it is said below, a deep level stays put while those edges move, so its depth changes by that edge's shift.", "The level (+1/0) is shallow: no deeper state of its electron was found by a search that began in PBEsol, and a hydrogen-like model with a calculated band mass of 0.069 free-electron masses binds it by under 0.01 eV.", "At a charge of +1, it has 4 As at 2.57 to 2.61 Å, where Zn had 4 As at 2.42 to 2.47 Å.", "These energies put the crystal 26 meV per atom above its competing phases of other formulas, which is within the functional's error, so it is taken as level with them, which narrows the chemical potentials' range or fixes them.", "At a charge of −1 the extra electrons spread widely from each of the search's usual starting structures that settled in PBEsol, whose conduction band lies too low. A DX centre isn't ruled out.", "With the Fermi level less than 0.09 eV above the valence-band top its energy is below zero, so it would form until it had pushed the Fermi level back.", "With so narrow a gap in r²SCAN the bands are far from parabolic, so the band mass is rough, and so is a shallow level's depth. Only the nearest neighbours are listed, so longer bonds may be left out.", "The remaining notes are on the crystal's structure and ground state.", "The ground state's bands, in r²SCAN+rVV10, touch or overlap only slightly, and that functional can close a real gap."]}, "run_times": {"this_property": ["Our DFT code, r²SCAN single point, 2 runs (6 atoms): 9 s (64 k-points) and 33 s (576 k-points) on 4 vCPUs.", "Our DFT code, r²SCAN single point with band energies, 2 runs (6 atoms, 320 k-points): 16 s (bands at 414 k-points) and 26 s (bands at 1,353 k-points) on 16 vCPUs (AMD EPYC).", "Our DFT code, r²SCAN single point with band energies, 2 runs (6 atoms): 9 s (135 k-points, bands at 4 k-points) and 12 s (320 k-points, bands at 15 k-points) on 4 vCPUs (AMD EPYC).", "Our DFT code, HSE06 single point with band energies, 4 runs (6 atoms, 135 k-points): from 96 s (bands at 4 k-points) to 2.7 min (bands at 6 k-points) on 16 vCPUs (AMD EPYC), summing to 9.1 min.", "Our DFT code, r²SCAN DFPT permittivity and Born charges with their ground state (6 atoms, 72 k-points): 81 s on 16 vCPUs (AMD EPYC).", "Our DFT code, r²SCAN DFPT Γ-point phonons with their ground state (6 atoms, 72 k-points): 6.0 min on 16 vCPUs (AMD EPYC).", "pydefect, finite-size charge corrections, 10 runs: 2 s each on 4 vCPUs (AMD EPYC), summing to 20 s.", "Its runs, timed or not, include those on the perfect crystal, and any on an element, but not those behind its hull of competing phases."]}}